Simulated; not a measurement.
{"title": "HF breaking the last Si–N back bond of (*N)SiF₃, with NH₃ as the proton's relay, on amorphous Si₃N₄ with 4.3 NH₂ and 4.3 NH per nm² (after 2 HF), at site 2", "sort": "cleavage of the last back bond", "process": "chemical etching, by neutral molecules or atoms in a vacuum, with no ions, light or solvent", "equation": "(*N)SiF₃ + HF(g) + NH₃(g) → *NH + NH₃(g) + SiF₄(g)", "notation": "A star marks an atom that is bound to the rest of the solid, a dot a dangling bond, and (g) one molecule or atom in the gas.", "surface": "amorphous Si₃N₄ with 4.3 NH₂ and 4.3 NH per nm². On the reacting Si atom, F took the place of NH₂. The surface had already been through (*N)₂(*NH)SiF + HF(g) → (*N)₂SiF₂ + *NH₂. Then came (*N)₂SiF₂ + HF(g) → (*N)SiF₃ + *NH. Each earlier step gave the lowest such product that a search found, whatever its barrier. The values are those of this slab's site 2 alone, and a glass's other sites can differ widely, even with the same formula.", "molecules": ["HF, hydrogen fluoride", "NH₃, ammonia"], "series": [{"series": "A molecule breaks one of a surface atom's bonds (the etchant: HF; the surface: amorphous Si₃N₄ with 4.3 NH₂ and 4.3 NH per nm²; the site: 2; the bond: to *N (a back bond); the atom's end groups: F₃; the atom's bonds to the solid: 1; the earlier steps: 2 × HF)", "what_changes": "the proton's relay", "here": "NH₃"}, {"series": "A molecule breaks one of a surface atom's bonds (the etchant: HF; the proton's relay: NH₃; the atom's end groups: F₃; the atom's bonds to the solid: 1; the earlier steps: 2 × HF; the kind of bond: one to the solid)", "what_changes": "the surface and its site", "here": "amorphous Si₃N₄ with 4.3 NH₂ and 4.3 NH per nm²; site 2; (*N)SiF₃; bond to *N (a back bond)"}, {"series": "A molecule breaks one of a surface atom's bonds (the etchant: HF; the proton's relay: NH₃; the surface: amorphous Si₃N₄ with 4.3 NH₂ and 4.3 NH per nm²; the site: 2; the atom's end groups at first: F; the kind of bond: one to the solid; the earlier steps' gas: HF)", "what_changes": "the number of earlier steps on that atom, and where an atom has unlike bonds the one that breaks", "here": "2, (*N)SiF₃, bond to *N (a back bond)"}], "method": {"slab": "The slab was cut from a glass that learned NEP potentials quenched from the melt, and that r²SCAN+rVV10 relaxed to zero stress. Its lower part is held, and the cut bonds there are capped with H. The learned PET-MAD-S 1.6 annealed both the glass and the slab's top, and r²SCAN+rVV10 then chose among several forms. For this record DFT relaxed all but the 39 held atoms of the slab's 107 (Si₃₁N₄₅H₂₈F₃), in a periodic cell of 10.73 by 10.87 Å at 87° (1.16 nm²) that is 25 Å high. The cell's sides and the held atoms' places were set beforehand, with our DFT code, another plane-wave PAW code.", "dft": "Plane-wave PAW DFT in VASP 6.6.1, with a cutoff of 500 eV, the Γ point alone, Gaussian smearing of 0.01 eV and a dipole correction. Each gas is one molecule in a box, at the same cutoff. The PAW datasets are VASP's F_GW_new, H_GW, N_GW_new and Si, whose projectors are applied in real space on slabs. Structures were converged on r²SCAN+rVV10's own forces, to 0.03 eV/Å unless a doubt says otherwise, by our optimiser, in which a learned potential only chooses the next point. Each energy is then a single point from a fresh start, with its total moment held at a whole number. Where a closed shell on a slab had orbitals that polarise easily, or a narrow gap, a start with opposed moments was tried too, and a triplet if that won, if the gap was narrow or, in r²SCAN+rVV10, if one atom had filled and empty levels close together. A molecule with a small gap was tried at other total moments. Other methods began from r²SCAN+rVV10's moments, and on a slab kept an open shell's total. The lowest state is given, and that search can miss a lower one. The values in HSE06-D3(BJ), rev-vdW-DF2 and RPBE are such single points on r²SCAN+rVV10's structures, and not those methods' own minima or saddles. RPBE has no dispersion term, so can put a state that dispersion binds, as it does a large adsorbed molecule, far too high. Short launches in RPBE start each run, seed its spins, and print the charges of r²SCAN+rVV10's orbitals, which they then hold still. Their energies and forces, of which VASP can warn, aren't used. HSE06's exact exchange is on VASP's coarser grid (PRECFOCK = Fast), which by an estimate puts about 1% of such cases off by 0.02 to 0.05 eV, or over 10% of a small value.", "search": "Paths were searched with the potential PET-MAD (PET-MAD-S 1.6, learned from r²SCAN without spin), with D3(BJ) added. From 1 choice of reacting atoms it relaxed 152 poses with the bonds half made, tried to climb from 2 of them to saddles, and drove the bonds from 42 other starts, and found 2 paths, repeats included. 4 of the lowest paths were then tried in DFT. Each saddle has a negative curvature in DFT, and was followed down on both sides. A lower path, or another reaction altogether, may exist. Any barrier between the gas and the path's start wasn't searched for in DFT. Beside those counts, a second search from 22 new starts, with another learned potential, offered DFT two further paths. The lowest product was also sought by a second search, from new starts. Adsorbed forms were then sought again, by 350 relaxations on PET-MAD, this time also keeping those in which a proton passes to a base. Some began on the nearby NH₂ groups, which was only tried for hydrogen halides. DFT relaxed none of the new forms. ", "zero_point_terms": "They are harmonic, from the vibrations of 16 atoms at and around the reacting bonds, with all the others held. DFT's are from central differences of 0.03 Å, which soften the turning of an X–H, so that a free H₂'s or HF's reads up to about 200i cm⁻¹. "}, "known_errors": ["Where 17 saddles from the same search were set against experiments, mostly for small molecules on silicon and metals, r²SCAN+rVV10's energy from the gas was off by 0.38 eV on average (70% of their mean size), and too low in 16. Against seven measured activation energies of eliminations from silanes, halodisilanes and germanes in the gas, r²SCAN+rVV10 with zero-point terms was off by 0.18 eV on average (8%), and missed our mark on the changes between like reactions (0.28 eV off, or about 100% of their mean size). On those molecules ωB97M-V (7%) and CCSD(T) (5%) met our marks. The highest step of one atom's removal didn't predict the measured activation energies of eight whole etches of Si and SiO₂, and missed our mark. Three of those, all by halogens or their atoms, had a stage for which no path to a stable product was found, and the other five were off by 0.8 eV on average (about 80%). These checks, and any counts of repeated searches, are from calculations in our DFT code, another code. The quickest 26 of 28 steps that were searched afresh in both codes had the same sort of outcome, though in one a search found only a part of the path. Their r²SCAN+rVV10 barriers and other energies differed by a mean 0.018 eV (under 2%), and by at most 0.05 eV but for two reaction energies (0.13 and 0.28 eV), whose searches probably found different products. The other 2 weren't compared.", "In a random 44 steps with a whole barrier, a harder search from another seed moved that by a mean 0.04 eV (3%), and lowered no highest saddle by over 0.05 eV, but in two it found only a barrier 0.3 or 0.5 eV (5 or 48%) higher. Of eight with a partial or stray path, it lowered one by 1.05 eV (75% of those barriers' mean). Of 11 with no barrier, it gave a saddle in one. ", "Energies are electronic ones, extrapolated to no smearing, with no zero-point, thermal or entropy terms and no spin–orbit coupling. They hold for this slab and coverage, and the slab's size wasn't varied for this case.", "A lower adsorbed form may still lie nearby. ", "A surface that earlier steps prepared may not be in its lowest form. "], "doubts": ["This is one patch of 1.2 nm² of one glass, whose sites differ from each other and from other patches'. Its top has tetrahedra that share an edge, which may be unusually reactive.", "Some of these results are doubtful; see the notes after them."], "reacting_bonds": {"mechanism_searched": "The reacting Si atom gains F, and the N atom from which it parts gains H. The proton goes by way of NH₃, which takes it and gives up one of its own.", "site_and_mechanism": "by a relay", "bonds_to_form": ["Si62–F108", "N110–H109", "N56–H111"], "bonds_to_break": ["F108–H109", "N110–H111", "Si62–N56"]}, "outcome": "Three saddles were found on the path. The step's largest rise is from intermediate 5 to the products apart. On the way other bonds change, and later change back (in intermediate 3, N68–H111 formed; in intermediate 5, Si62–N68 formed). A proton is held on the way by the surface's own N, so the surface helps this path as a base or a relay would. ", "values": [{"quantity": "barrier", "definition": "The energy of saddle 1 less that of the adsorbed complex. It's the path's largest rise from a minimum to a later saddle. The path itself starts 0.43 eV above the latter, and no barrier between those two was calculated.", "eV": {"r²SCAN+rVV10": 0.79, "HSE06-D3(BJ)": 0.86, "rev-vdW-DF2": 0.86, "RPBE": 1.04}, "agreement": "The slab's 3 methods with dispersion span 0.07 eV, or 9% of r²SCAN+rVV10's value.", "zero_point_term_to_add_eV": {"r²SCAN+rVV10": 0.0}}, {"quantity": "saddle's energy from the gas", "definition": "The energy of saddle 1 less that of the reactants apart. It's negative where the saddle lies below the gas's level.", "eV": {"r²SCAN+rVV10": -0.77, "HSE06-D3(BJ)": -0.61, "rev-vdW-DF2": -0.66, "RPBE": 0.22}, "agreement": "The slab's 3 methods with dispersion agree on the sign, and span 0.16 eV, or 21% of r²SCAN+rVV10's value. RPBE, without dispersion, has the opposite sign to r²SCAN+rVV10.", "zero_point_term_to_add_eV": {"r²SCAN+rVV10": 0.15}}, {"quantity": "reverse barrier", "definition": "The energy of saddle 1 less that of intermediate 5. It's the largest such rise on the way back from the path's end. Each method takes its own largest such value, among the sound states that it calculated, so in HSE06-D3(BJ) and RPBE it's from the path's end to saddle 1.", "eV": {"r²SCAN+rVV10": 1.06, "HSE06-D3(BJ)": 1.04, "rev-vdW-DF2": 1.09, "RPBE": 1.63}, "agreement": "The slab's 3 methods with dispersion span 0.05 eV, or 5% of r²SCAN+rVV10's value.", "zero_point_term_to_add_eV": {"r²SCAN+rVV10": -0.07}}, {"quantity": "largest rise"}, {"quantity": "adsorption energy", "definition": "The energy of the adsorbed complex less that of the reactants apart. It's negative where the gas binds, before it reacts. Only places near the reacting sites were searched.", "eV": {"r²SCAN+rVV10": -1.56, "HSE06-D3(BJ)": -1.47, "rev-vdW-DF2": -1.52, "RPBE": -0.83}, "agreement": "The slab's 3 methods with dispersion agree on the sign, and span 0.09 eV, or 6% of r²SCAN+rVV10's value. RPBE, without dispersion, has the same sign as r²SCAN+rVV10.", "zero_point_term_to_add_eV": {"r²SCAN+rVV10": 0.16}}, {"quantity": "reaction energy", "definition": "The energy of the products apart less that of the reactants apart. It's negative where the step releases energy. The surface after was relaxed from this path's end, and may not be in its lowest form.", "eV": {"r²SCAN+rVV10": -0.77, "HSE06-D3(BJ)": -0.67, "rev-vdW-DF2": -0.8, "RPBE": -1.4}, "agreement": "The slab's 3 methods with dispersion agree on the sign, and span 0.13 eV, or 17% of r²SCAN+rVV10's value. RPBE, without dispersion, has the same sign as r²SCAN+rVV10.", "zero_point_term_to_add_eV": {"r²SCAN+rVV10": 0.07}}, {"quantity": "reaction energy before anything leaves"}, {"quantity": "desorption energy of what leaves"}], "rate_constants": {"about": "log₁₀ of rates in s⁻¹ over one saddle at one site, by harmonic transition-state theory. Each takes its method's energies, and r²SCAN+rVV10's quantum vibrations of the atoms that the zero-point terms cover, with those under 50 cm⁻¹ raised to that. The spread is that of the methods with dispersion. It isn't the whole error, since tunnelling, other paths, anharmonic motion and the other atoms' entropy are left out. None is given where a barrier is too low for the theory, or from a molecule that the method binds by under 3kT. They haven't been checked against measurements, and aren't rates of growth or etching.", "tables": [{"of": "From the adsorbed complex over saddle 1. The molecule can desorb instead, so this doesn't rank gases by how readily they react. Another stretch of the step rises by more than this barrier, so the whole step can be slower.", "rates": [{"celsius": 25, "log10_per_second": {"r²SCAN+rVV10": -0.9, "HSE06-D3(BJ)": -2.0, "rev-vdW-DF2": -2.1, "RPBE": -5.2}, "spread_in_decades": 1.2}, {"celsius": 250, "log10_per_second": {"r²SCAN+rVV10": 4.9, "HSE06-D3(BJ)": 4.3, "rev-vdW-DF2": 4.2, "RPBE": 2.5}, "spread_in_decades": 0.7}, {"celsius": 600, "log10_per_second": {"r²SCAN+rVV10": 8.0, "HSE06-D3(BJ)": 7.6, "rev-vdW-DF2": 7.6, "RPBE": 6.5}, "spread_in_decades": 0.4}]}, {"of": "Backwards from intermediate 5 over saddle 1. The molecule can desorb instead, so this doesn't rank gases by how readily they react.", "rates": [{"celsius": 25, "log10_per_second": {"r²SCAN+rVV10": -3.5, "HSE06-D3(BJ)": -3.0, "rev-vdW-DF2": -4.0, "RPBE": null}, "spread_in_decades": 1.0}, {"celsius": 250, "log10_per_second": {"r²SCAN+rVV10": 3.8, "HSE06-D3(BJ)": 4.1, "rev-vdW-DF2": 3.6, "RPBE": null}, "spread_in_decades": 0.5}, {"celsius": 600, "log10_per_second": {"r²SCAN+rVV10": 7.7, "HSE06-D3(BJ)": 7.9, "rev-vdW-DF2": 7.6, "RPBE": null}, "spread_in_decades": 0.3}]}]}, "notes": ["The path was built on another form of the surface, to which the potential relaxed it. In DFT that lies 0.07 eV below the prepared one, whose place it takes as the reference.", "Where two minima follow each other on the path, the saddle between them wasn't located. They can differ in conformation or in bonding.", "No saddle was located between intermediate 3 and intermediate 4. But a chain of 31 DFT points joins them, in steps of at most 0.45 Å for an atom and 0.15 Å for a bond, and in r²SCAN+rVV10 its top lies at -1.37 eV, against -0.77 eV for saddle 1.", "No saddle was located between intermediate 5 and the path's end. But a chain of 26 DFT points joins them, in steps of at most 0.45 Å for an atom and 0.15 Å for a bond, and in r²SCAN+rVV10 its top lies at -1.44 eV, against -0.77 eV for saddle 1.", "A separate search over sites and conformers found no product of this equation alone that lies more than 0.05 eV below this path's."], "states": {"about": "All of these are r²SCAN+rVV10's, unless a key names another method. An atom's number is its place in the cell, and a bonded neighbour is any atom within about 1.3 times the sum of the covalent radii, which at a saddle can be a mere contact. Energies count from the surface before the step, with any arriving gas far away. An imaginary wavenumber is from DFT's curvature along a direction that the optimiser's model gave, so its size is roughly a lower limit. Stiff vibrations are the harmonic ones above 1300 cm⁻¹, of the atoms around the reacting bonds alone. A slab's gap and edges are those of the whole thin slab at its k-points, surface states and underside included, so they aren't the material's own. Where a molecule has no bound empty level, its LUMO is a state of its box. The dipole is the whole cell's, and is positive where its positive end is on top. Bader's charges are from VASP's smooth valence density, in basins that critic2 found, and in tests lay up to 0.23 e from those of our DFT code (about 6% of Si's, and 10% of H's). ", "in_order": [{"state": "the surface before the step", "is": "a minimum", "lengths_Å": {"Si62–N56": 1.68}, "stiff_vibrations_per_cm": [1543, 3554, 3711], "bonded_neighbours_Å": {"N56": "Si62 1.68, Si60 1.71, Si51 1.74", "Si62": "F104 1.57, F103 1.58, F106 1.59, N56 1.68"}, "bader_charges_e": {"N56": -2.32, "Si62": 3.23}, "gap_eV": {"r²SCAN+rVV10": 4.15, "HSE06-D3(BJ)": 4.88}, "band_edges_from_the_vacuum_eV": {"r²SCAN+rVV10": {"highest_filled": -5.09, "lowest_empty": -0.94}, "HSE06-D3(BJ)": {"highest_filled": -5.74, "lowest_empty": -0.86}}, "dipole_e_Å": 0.11}, {"state": "the first arriving gas", "is": "a molecule of HF", "lengths_Å": {"F108–H109": 0.92}, "stiff_vibrations_per_cm": [4055], "bonded_neighbours_Å": {"F108": "H109 0.92", "H109": "F108 0.92"}, "bader_charges_e": {"F108": -0.77, "H109": 0.77}, "homo_lumo_gap_eV": {"r²SCAN+rVV10": 9.72, "HSE06-D3(BJ)": 10.73}}, {"state": "the second arriving gas", "is": "a molecule of NH₃", "lengths_Å": {"N110–H111": 1.01}, "stiff_vibrations_per_cm": [1663, 1665, 3449, 3570, 3574], "bonded_neighbours_Å": {"N110": "H112 1.01, H111 1.01, H113 1.01", "H111": "N110 1.01"}, "bader_charges_e": {"N110": -1.23, "H111": 0.41}, "homo_lumo_gap_eV": {"r²SCAN+rVV10": 6.21, "HSE06-D3(BJ)": 6.75}}, {"state": "the adsorbed complex", "is": "a minimum off the path, the lowest that was found with the gas whole, which may lie at another site", "energy_eV": -1.56, "lengths_Å": {"N110–H109": 1.27, "F108–H109": 1.15, "N110–H111": 1.03, "H111–N72": 1.97, "F108–H105": 1.94}, "bonded_neighbours_Å": {"N72": "H90 1.02, Si69 1.74, Si59 1.78", "H105": "N68 1.02", "F108": "H109 1.15", "H109": "F108 1.15, N110 1.27", "N110": "H112 1.01, H113 1.03, H111 1.03, H109 1.27", "H111": "N110 1.03"}, "bader_charges_e": {"N72": -1.97, "H105": 0.51, "F108": -0.81, "H109": 0.65, "N110": -1.35, "H111": 0.53, "sum over the atoms from the gas": -0.03}, "gap_eV": {"r²SCAN+rVV10": 4.17, "HSE06-D3(BJ)": 4.92}, "dipole_e_Å": 0.07}, {"state": "the path's start", "is": "a minimum", "energy_eV": -1.13, "lengths_Å": {"Si62–F108": 4.28, "N110–H109": 1.52, "N56–H111": 4.04, "F108–H109": 1.0, "N110–H111": 1.02, "Si62–N56": 1.68}}, {"state": "saddle 1", "is": "a saddle", "energy_eV": -0.77, "lengths_Å": {"Si62–F108": 2.35, "N110–H109": 1.34, "N56–H111": 3.79, "F108–H109": 1.09, "N110–H111": 1.03, "Si62–N56": 1.7}, "angles_deg": {"H109–F108–Si62": 116, "N56–Si62–F108": 102, "F108–H109–N110": 177, "H111–N110–H109": 106, "N110–H111–N56": 110, "Si62–N56–H111": 80}, "bonded_neighbours_Å": {"N56": "Si60 1.70, Si62 1.70, Si51 1.75", "Si62": "F103 1.58, F104 1.58, F106 1.63, N56 1.70", "F108": "H109 1.09", "H109": "F108 1.09, N110 1.34", "N110": "H112 1.01, H113 1.02, H111 1.03, H109 1.34", "H111": "N110 1.03"}, "bader_charges_e": {"N56": -2.31, "Si62": 3.23, "F108": -0.8, "H109": 0.67, "N110": -1.29, "H111": 0.49}, "gap_eV": {"r²SCAN+rVV10": 4.03, "HSE06-D3(BJ)": 4.63}, "dipole_e_Å": 0.27}, {"state": "intermediate 1", "is": "a minimum", "energy_eV": -1.33, "lengths_Å": {"Si62–F108": 1.7, "N110–H109": 1.04, "N56–H111": 3.42, "F108–H109": 1.73, "N110–H111": 1.13, "Si62–N56": 1.77}}, {"state": "intermediate 2", "is": "a minimum", "energy_eV": -1.51, "lengths_Å": {"Si62–F108": 1.69, "N110–H109": 1.02, "N56–H111": 3.7, "F108–H109": 2.34, "N110–H111": 1.11, "Si62–N56": 1.8}}, {"state": "saddle 2", "is": "a saddle", "energy_eV": -1.48, "lengths_Å": {"Si62–F108": 1.69, "N110–H109": 1.01, "N56–H111": 3.62, "F108–H109": 2.51, "N110–H111": 1.31, "Si62–N56": 1.8}, "angles_deg": {"H109–F108–Si62": 111, "N56–Si62–F108": 91, "F108–H109–N110": 99, "H111–N110–H109": 110, "N110–H111–N56": 129, "Si62–N56–H111": 67}, "imaginary_wavenumber_per_cm": 554, "bonded_neighbours_Å": {"N56": "Si60 1.70, Si51 1.73, Si62 1.80", "Si62": "F103 1.62, F104 1.65, F106 1.67, F108 1.69, N56 1.80", "F108": "Si62 1.69", "H109": "N110 1.01", "N110": "H109 1.01, H112 1.02, H113 1.03, H111 1.31", "H111": "N68 1.28, N110 1.31"}, "bader_charges_e": {"N56": -2.29, "Si62": 3.27, "F108": -0.86, "H109": 0.47, "N110": -1.31, "H111": 0.54}, "gap_eV": {"r²SCAN+rVV10": 4.13, "HSE06-D3(BJ)": 4.87}, "dipole_e_Å": 0.06, "other_bonds_since_the_reactants": "N68–H111 formed"}, {"state": "intermediate 3", "is": "a minimum", "energy_eV": -1.51, "lengths_Å": {"Si62–F108": 1.68, "N110–H109": 1.01, "N56–H111": 3.53, "F108–H109": 2.79, "N110–H111": 1.59, "Si62–N56": 1.81}, "other_bonds_since_the_reactants": "N68–H111 formed"}, {"state": "intermediate 4", "is": "a minimum", "energy_eV": -1.63, "lengths_Å": {"Si62–F108": 1.68, "N110–H109": 1.02, "N56–H111": 1.97, "F108–H109": 3.24, "N110–H111": 3.62, "Si62–N56": 1.82}, "bonded_neighbours_Å": {"N56": "Si60 1.71, Si51 1.73, Si62 1.82", "Si62": "F103 1.62, F104 1.63, F106 1.67, F108 1.68, N56 1.82", "F108": "Si62 1.68", "H109": "N110 1.02", "N110": "H113 1.01, H109 1.02, H112 1.02", "H111": "N68 1.04"}, "bader_charges_e": {"N56": -2.29, "Si62": 3.27, "F108": -0.86, "H109": 0.45, "N110": -1.3, "H111": 0.53}, "gap_eV": {"r²SCAN+rVV10": 4.14, "HSE06-D3(BJ)": 4.91}, "dipole_e_Å": -0.03, "other_bonds_since_the_reactants": "N68–H111 formed"}, {"state": "saddle 3", "is": "a saddle", "energy_eV": -1.14, "lengths_Å": {"Si62–F108": 1.65, "N110–H109": 1.02, "N56–H111": 1.3, "F108–H109": 3.27, "N110–H111": 4.28, "Si62–N56": 1.92}, "angles_deg": {"H109–F108–Si62": 85, "N56–Si62–F108": 87, "F108–H109–N110": 108, "H111–N110–H109": 59, "N110–H111–N56": 125, "Si62–N56–H111": 87}, "imaginary_wavenumber_per_cm": 1259, "bonded_neighbours_Å": {"N56": "H111 1.30, Si60 1.74, Si51 1.78, Si62 1.92", "Si62": "F103 1.60, F104 1.63, F108 1.65, F106 1.67, N56 1.92", "F108": "Si62 1.65", "H109": "N110 1.02", "N110": "H113 1.01, H109 1.02, H112 1.02", "H111": "N56 1.30"}, "bader_charges_e": {"N56": -2.16, "Si62": 3.27, "F108": -0.86, "H109": 0.46, "N110": -1.3, "H111": 0.51}, "gap_eV": {"r²SCAN+rVV10": 4.16, "HSE06-D3(BJ)": 4.94}, "dipole_e_Å": -0.03}, {"state": "intermediate 5", "is": "a minimum", "energy_eV": -1.83, "lengths_Å": {"Si62–F108": 1.64, "N110–H109": 1.02, "N56–H111": 1.04, "F108–H109": 3.05, "N110–H111": 5.39, "Si62–N56": 2.03}, "bonded_neighbours_Å": {"N56": "H111 1.04, Si60 1.74, Si51 1.77, Si62 2.03", "Si62": "F103 1.63, F108 1.64, F104 1.65, F106 1.67, N56 2.03, N68 2.19", "F108": "Si62 1.64", "H109": "N110 1.02", "N110": "H113 1.01, H109 1.02, H112 1.02", "H111": "N56 1.04"}, "bader_charges_e": {"N56": -2.05, "Si62": 3.26, "F108": -0.86, "H109": 0.46, "N110": -1.31, "H111": 0.49}, "gap_eV": {"r²SCAN+rVV10": 4.23, "HSE06-D3(BJ)": 5.03}, "dipole_e_Å": -0.09, "other_bonds_since_the_reactants": "Si62–N68 formed"}, {"state": "the path's end", "is": "a minimum", "energy_eV": -1.76, "lengths_Å": {"Si62–F108": 1.56, "N110–H109": 1.01, "N56–H111": 1.03, "F108–H109": 3.49, "N110–H111": 5.29, "Si62–N56": 3.58}, "bonded_neighbours_Å": {"N56": "H111 1.03, Si60 1.69, Si51 1.70", "Si62": "F108 1.56, F103 1.56, F104 1.56, F106 1.57", "F108": "Si62 1.56", "H109": "N110 1.01", "N110": "H109 1.01, H113 1.02, H112 1.02", "H111": "N56 1.03"}, "bader_charges_e": {"N56": -2.03, "Si62": 3.3, "F108": -0.83, "H109": 0.42, "N110": -1.32, "H111": 0.49}, "gap_eV": {"r²SCAN+rVV10": 3.87, "HSE06-D3(BJ)": 4.48}, "dipole_e_Å": 0.28}, {"state": "the surface after the step", "is": "a minimum", "lengths_Å": {"N56–H111": 1.03}, "stiff_vibrations_per_cm": [1573, 3244, 3514, 3633], "bonded_neighbours_Å": {"N56": "H111 1.03, Si60 1.69, Si51 1.70", "H111": "N56 1.03"}, "bader_charges_e": {"N56": -2.02, "H111": 0.47}, "gap_eV": {"r²SCAN+rVV10": 4.03, "HSE06-D3(BJ)": 4.64}, "band_edges_from_the_vacuum_eV": {"r²SCAN+rVV10": {"highest_filled": -4.79, "lowest_empty": -0.76}, "HSE06-D3(BJ)": {"highest_filled": -5.44, "lowest_empty": -0.81}}, "dipole_e_Å": 0.3}, {"state": "the first leaving gas", "is": "a molecule of NH₃", "lengths_Å": {"N110–H109": 1.01}, "stiff_vibrations_per_cm": [1663, 1665, 3450, 3571, 3574], "bonded_neighbours_Å": {"H109": "N110 1.01", "N110": "H112 1.01, H113 1.01, H109 1.01"}, "bader_charges_e": {"H109": 0.42, "N110": -1.25}, "homo_lumo_gap_eV": {"r²SCAN+rVV10": 6.21, "HSE06-D3(BJ)": 6.75}}, {"state": "the second leaving gas", "is": "a molecule of SiF₄", "lengths_Å": {"Si62–F108": 1.56}, "bonded_neighbours_Å": {"Si62": "F106 1.56, F104 1.56, F103 1.56, F108 1.56", "F108": "Si62 1.56"}, "bader_charges_e": {"Si62": 3.3, "F108": -0.82}, "homo_lumo_gap_eV": {"r²SCAN+rVV10": 10.5, "HSE06-D3(BJ)": 11.51}}]}, "structures": {"about": "Positions in Å of the reacting groups and the atoms that hold them, with the vacuum along +z. The minima and saddles are r²SCAN+rVV10's. The slab is periodic in its plane, so two bonded atoms may be printed a cell apart.", "the path's start": "Si51 3.56 2.41 11.66; N56 4.41 1.20 12.56; Si60 3.54 -0.25 12.34; Si62 4.82 1.57 14.15; N68 7.41 0.24 12.96; F103 3.73 2.32 15.00; F104 5.20 0.30 15.00; F106 6.05 2.57 14.18; F108 2.00 1.35 17.36; H109 2.08 0.41 17.03; N110 2.19 -0.97 16.41; H111 2.84 -0.91 15.64; H112 2.50 -1.70 17.05; H113 1.30 -1.26 16.01", "saddle 1": "Si51 3.56 2.41 11.69; N56 4.38 1.22 12.67; Si60 3.54 -0.23 12.38; Si62 4.92 1.79 14.18; N68 7.43 0.20 12.95; F103 4.11 2.96 14.87; F104 5.68 0.73 15.08; F106 6.20 2.72 13.80; F108 3.35 0.83 15.64; H109 3.35 -0.27 15.68; N110 3.34 -1.61 15.67; H111 3.77 -1.88 14.77; H112 3.84 -2.06 16.43; H113 2.38 -1.93 15.67", "saddle 2": "Si51 3.61 2.43 11.70; N56 4.44 1.26 12.68; Si60 3.61 -0.20 12.39; Si62 4.74 1.66 14.41; N68 7.39 0.37 12.92; F103 3.54 1.77 15.49; F104 6.29 1.86 14.92; F106 4.67 3.31 14.19; F108 4.91 0.02 14.78; H109 7.12 -0.42 15.88; N110 7.57 -0.95 15.13; H111 7.41 -0.32 14.00; H112 8.55 -1.12 15.33; H113 7.09 -1.86 15.01", "saddle 3": "Si51 3.64 2.42 11.68; N56 4.55 1.22 12.64; Si60 3.62 -0.24 12.39; Si62 4.91 1.61 14.48; N68 7.07 0.45 12.86; F103 3.66 2.18 15.29; F104 6.25 1.48 15.41; F106 5.49 3.09 14.01; F108 4.62 0.01 14.79; H109 7.76 -0.06 15.70; N110 8.09 -1.01 15.60; H111 5.80 0.90 12.53; H112 8.97 -1.00 15.08; H113 8.31 -1.35 16.53", "the path's end": "Si51 3.59 2.41 11.66; N56 4.51 1.14 12.32; Si60 3.56 -0.25 12.33; Si62 5.20 1.17 15.84; N68 7.33 0.24 12.95; F103 3.75 1.75 15.87; F104 5.76 1.17 17.30; F106 6.10 2.12 14.98; F108 5.20 -0.29 15.30; H109 8.41 -0.85 16.54; N110 8.39 -0.92 15.53; H111 5.29 0.94 11.67; H112 9.32 -1.18 15.22; H113 7.79 -1.71 15.29"}, "notes_on_the_results": {"doubts": ["The path's start lies 0.43 eV above the adsorbed complex. No path up to it was converged, so a higher saddle may lie there.", "Another proposed path, which might be lower, came to nothing in DFT. It reacted in another way first."]}, "run_times": ["r²SCAN+rVV10 relaxation in VASP, with the learned potential PET-MAD choosing the steps (103 atoms): 428 s on 16 vCPUs (AMD EPYC).", "r²SCAN+rVV10 single point in VASP, after a rough start in RPBE, 34 runs (103 to 113 atoms): 136 to 371 s each on 32 vCPUs (AMD EPYC, Intel Xeon).", "search for the lowest product with the learned potential PET-MAD and D3(BJ), 4 runs (105 to 113 atoms): 335 to 783 s each on 16 vCPUs (AMD EPYC).", "r²SCAN+rVV10 relaxation in VASP, with the learned potential PET-MAD choosing the steps, 20 runs (103 to 113 atoms): 189 to 924 s each on 32 vCPUs (AMD EPYC, Intel Xeon).", "r²SCAN+rVV10 relaxation of a molecule in VASP, with the learned potential PET-MAD choosing the steps, 8 runs (2 to 5 atoms): 81 to 179 s each on 8 vCPUs (AMD EPYC, Intel Xeon).", "r²SCAN+rVV10 single point of a molecule in VASP, after a rough start in RPBE, 8 runs (2 to 5 atoms): 82 to 113 s each on 8 vCPUs (AMD EPYC, Intel Xeon).", "relaxations with the learned potential PET-MAD and D3(BJ) (107 atoms): 754 s on 8 vCPUs (AMD EPYC).", "search for the step's paths with the learned potential PET-MAD and D3(BJ) (113 atoms): 11,432 s on 16 vCPUs (AMD EPYC).", "starts for a second search with the learned potential PET-MAD and D3(BJ) (113 atoms): 396 s on 8 vCPUs (AMD EPYC).", "searches for saddles and their ends with a learned potential, and not DFT (113 atoms): 129 s on one shared H100.", "single points on a second search's paths with the learned potential PET-MAD and D3(BJ) (113 atoms): 253 s on 4 vCPUs (AMD EPYC).", "r²SCAN+rVV10 search for saddles and their ends in VASP, with the learned potential PET-MAD choosing the steps (113 atoms): 39,082 s on 32 vCPUs (AMD EPYC).", "first guesses at the step's saddles with the learned potential PET-MAD and D3(BJ) (109 atoms): 454 s on 16 vCPUs (AMD EPYC).", "relaxations with a learned potential, and not DFT (104 atoms): 22 s on one shared H100.", "checks of the proposed structures with the learned potential PET-MAD and D3(BJ) (109 atoms): 81 s on 8 vCPUs (AMD EPYC).", "rev-vdW-DF2 single point of a molecule in VASP, after a rough start in RPBE, 5 runs (2 to 5 atoms): 27 to 36 s each on 8 vCPUs (AMD EPYC).", "RPBE single point of a molecule in VASP, after a rough start in RPBE, 5 runs (2 to 5 atoms): 15 to 21 s each on 8 vCPUs (AMD EPYC).", "HSE06-D3(BJ) single point of a molecule in VASP, after a rough start in RPBE, 5 runs (2 to 5 atoms): 26 to 34 s each on 8 vCPUs (AMD EPYC, Intel Xeon).", "rev-vdW-DF2 single point in VASP, after a rough start in RPBE, 12 runs (104 to 113 atoms): 97 to 231 s each on 16 vCPUs (AMD EPYC, Intel Xeon).", "RPBE single point in VASP, after a rough start in RPBE, 12 runs (104 to 113 atoms): 86 to 197 s each on 16 vCPUs (AMD EPYC, Intel Xeon).", "HSE06-D3(BJ) single point in VASP, after a rough start in RPBE, 12 runs (104 to 113 atoms): 167 to 435 s each on 32 vCPUs (AMD EPYC, Intel Xeon).", "r²SCAN+rVV10 force constants by finite differences in VASP, 15 runs (104 to 113 atoms): 1,098 to 6,293 s each on 32 vCPUs (AMD EPYC, Intel Xeon).", "r²SCAN+rVV10 force constants by finite differences in VASP, 5 runs (2 to 5 atoms): 263 to 644 s each on 8 vCPUs (AMD EPYC).", "search for adsorbed complexes with the learned potential PET-MAD and D3(BJ), 3 runs (113 atoms): 825 to 1,168 s each on 16 vCPUs (AMD EPYC).", "r²SCAN+rVV10 search for a saddle and its ends in VASP, with the learned potential PET-MAD choosing the steps, 3 runs (113 atoms): 1,089 to 2,341 s each on 32 vCPUs (AMD EPYC).", "r²SCAN+rVV10 chain of points between two minima in VASP, with the learned potential PET-MAD choosing the steps, 2 runs (113 atoms): 2,776 to 3,229 s each on 32 vCPUs (AMD EPYC)."]}